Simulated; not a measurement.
{"formula": "SrAl4", "space_group": "I4/mmm", "property": "surface energy and work function", "of": {"face": "(1 1 2)", "termination": "Al, with SrAl2 at 0.64 Å beneath it as cut"}, "method": {"name": "r²SCAN on a slab", "program": "dft", "known_error": "In our r²SCAN tests, work functions were 0.2 eV too low on average and up to 0.7 (37 faces of 16 crystals), and five elements' mean surface energies within 21% of measurement; compounds' are untested."}, "notes": ["The surface stress is rough: in our test on one face of a metal, it went from 0.8 to 1.9 N/m with the mesh and the thickness.", "The cut breaks 19.8 Sr–Al (3.41 to 3.58 Å) and 14.8 Al–Al (2.68 to 3.15 Å) bonds per nm², for the two new faces together.", "The slab is bare and stoichiometric. A learned potential (PET-OMat) chose its cut and starting positions, from which r²SCAN relaxed it. A reconstruction may have been missed, and no other thickness was tried."], "structure": {"cell": {"a": 4.455, "c": 11.208}, "sites": [["Sr", "2a", 0, 0, 0], ["Al", "4d", 0, 0.5, 0.25], ["Al", "4e", 0, 0, 0.3833]], "relaxed_in": "r²SCAN", "starting_structure": "a calculated one from the Materials Project", "slab": {"atoms": 30, "thickness_A": 16.5, "surface_cell": {"a": 6.3, "b": 6.43, "gamma": 90.0}}}, "values": {"surface_energy_J_per_m2": 0.78, "work_function_eV": 3.8, "tensile_surface_stress_averaged_over_directions_N_per_m": 1.5, "outer_atoms_move_out_from_slab_middle_A": {"Al": -0.12}}, "measured": ["The measured work function is 3.05 eV, on the (001) face, at room temperature, by ultraviolet photoemission, on a film (Schlipf et al., Physical Review B, 2013).", "A measured value depends on the face, and on how clean and flat the surface was."], "ground_state": {"method": "r²SCAN", "program": "dft", "energy_above_hull_meV_per_atom": 0, "magnetic_order": "none"}, "run_times": {"this_property": ["The learned potential PET-OMat, first guess at the structure, which DFT may not use (5 atoms): 7 s on 4 vCPUs (AMD EPYC).", "The learned potential PET-OMat, screening and relaxations of candidate slabs, 3 runs (at most 112 atoms): from 31 s (1 face) to 2.0 min (12 faces) on 16 vCPUs, summing to 3.1 min.", "r²SCAN relaxation in a fixed cell, 5 runs (cell with vacuum): from 12 s (15 atoms, 81 k-points, 4 steps) to 45 s (40 atoms, 27 k-points, 5 steps) on 16 vCPUs, summing to 2.6 min.", "r²SCAN single point, 7 runs: from 10 s (15 atoms, 169 k-points, cell with vacuum) to 51 s (20 atoms, 169 k-points, cell with vacuum) on 16 vCPUs, summing to 3.5 min.", "r²SCAN single point, 3 runs (5 atoms): from 29 s (2,028 k-points) to 43 s (1,944 k-points) on 4 vCPUs (AMD EPYC), summing to 1.8 min.", "Together these used 2.6 vCPU-hours.", "These runs were for 5 cuts of its faces together."]}}